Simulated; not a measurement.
{"formula": "Rb2LiSbF6", "space_group": "Fm-3m", "property": "band gap", "method": {"name": "HSE06, without phonons or spin–orbit coupling, but for the values that name the coupling", "program": "dft"}, "notes": ["HSE06's band edges were sought on its k-mesh, at points where the ground state's bands lie at or near their edges, and where its own levels pointed to a narrower gap. So a place that symmetry doesn't fix is usually taken from those bands, and is only rough.", "The change that spin–orbit coupling makes to the gap is from HSE06 made self-consistent with it.", "Coordinates of k are in the reciprocal axes of the conventional cell."], "values": {"band_gap_eV": 5.45, "gap_type": "indirect", "valence_top_at": "X", "conduction_bottom_at": "near k = (0.19, 0.19, 0.19)", "least_direct_gap_eV": 5.78, "least_direct_gap_at": "L", "band_gap_with_spin_orbit_eV": 5.07, "least_direct_gap_with_spin_orbit_eV": 5.62}, "structure": {"cell": {"a": 8.576}, "sites": [["Rb", "8c", 0.25, 0.25, 0.25], ["Li", "4a", 0, 0, 0], ["Sb", "4b", 0.5, 0.5, 0.5], ["F", "24e", 0.2435, 0, 0]], "relaxed_in": "r²SCAN", "starting_structure": "a calculated one from the Open Quantum Materials Database"}, "ground_state": {"method": "r²SCAN", "program": "dft", "energy_above_hull_meV_per_atom": 100, "band_gap_eV": 4.6, "band_gap_with_spin_orbit_eV": 4.22, "magnetic_order": "none"}, "notes_on_the_results": {"on_the_method": {"known_error": "In our tests on ten ionic halides to which it gave 4 to 6 eV, HSE06 was 1.1 to 2.6 eV narrower than the measured band gap."}}, "run_times": {"this_property": ["HSE06 single point with band energies, 3 runs (10 atoms, 3×3×3 k-mesh): from 5 s (bands at 5 k-points) to 7 s (bands at 1 k-point) on 16 vCPUs (Intel Xeon), summing to 18 s.", "HSE06+SOC single point with band energies (10 atoms, 3×3×3 k-mesh, bands at 3 k-points): 49 s on 16 vCPUs (Intel Xeon).", "Together these used 18 vCPU-minutes."]}}